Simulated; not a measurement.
{"formula": "HgBeTe2", "space_group": "Cm", "property": "Pockels effect", "method": {"name": "r²SCAN perturbation theory for χ⁽²⁾, the Raman tensors and the Born charges, and r²SCAN+rVV10 finite displacements for the vibrations at Γ, in a clamped cell at 0 K and at low optical frequency", "program": "The DFT code, with our own scripts for combining those by Veithen, Gonze and Ghosez's formula", "known_error": "In our tests on three crystals whose gaps in r²SCAN are under 1.5 eV, CdSe's r was 0.9 times the measured one, GaAs's 1.4 times, and CuCl's had the wrong sign."}, "notes": ["r is in Voigt's notation, with x along a, y along b and z normal to both. Symmetry gives the entries that aren't listed, and all change sign in the inverted crystal.", "Each largest value is over all polarisations of the light and directions of the field. The field's sense, which isn't given, is the one that makes r positive, and its parts' signs follow that.", "A field E changes the refractive index n by −n³rE/2.", "The electrons' and the ions' parts are given for the six largest entries only.", "The tests that give the known error had no compound of Hg.", "The values leave out spin–orbit coupling.", "The remaining notes are on the crystal's structure and ground state.", "Without spin–orbit coupling, a narrow gap in r²SCAN+rVV10 of a compound of Sb, Te, Hg or Tl can be too wide as well as too narrow.", "With spin–orbit coupling a gap in r²SCAN+rVV10 is usually too narrow, so it needn't be nearer the real one than the gap without."], "structure": {"cell": {"a": 14.12, "b": 4.239, "c": 7.535, "beta": 98.85}, "sites": [["Hg", "2a", 0, 0, 0], ["Hg", "2a", 0.2409, 0, 0.722], ["Be", "2a", 0.4896, 0, 0.47], ["Be", "2a", 0.7483, 0, 0.2392], ["Te", "2a", 0.2015, 0, 0.0754], ["Te", "2a", 0.4415, 0, 0.7651], ["Te", "2a", 0.6643, 0, 0.5006], ["Te", "2a", 0.9237, 0, 0.3214]], "relaxed_in": "r²SCAN+rVV10", "starting_structure": "a calculated one from the Alexandria database"}, "values": {"largest_r_pm_per_V": 10.0, "largest_n3r_pm_per_V": 300, "largest_n3r_over_the_permittivity_along_the_field_pm_per_V": 19.4, "of_the_largest_r": {"light_polarised": "at θ = 50° from z and φ = 73° from x", "field": "at θ = 81° from z and φ = 76° from x", "electrons_part_pm_per_V": 4.34, "ions_part_pm_per_V": 5.67, "clamped_permittivity_along_the_field": 15.6, "vibrations_that_give_most": [{"frequency_cm-1": 40, "part_pm_per_V": 6.14, "kinetic_energy": "61% on Te and 35% on Hg"}]}, "r_pm_per_V": {"r42": 8.82, "r11": -7.1, "r31": 4.28, "r62": 3.93, "r23": 3.66, "r21": 3.39, "r53": 3.3, "r33": -3.06, "r51": -3.04, "r13": -1.63}, "electrons_parts_pm_per_V": {"r42": 3.32, "r11": -4.46, "r31": 2.54, "r62": 2.37, "r23": 3.52, "r21": 2.23}, "ions_parts_pm_per_V": {"r42": 5.5, "r11": -2.64, "r31": 1.74, "r62": 1.56, "r23": 0.14, "r21": 1.16}, "refractive_indices_for_light_polarised": {"at θ = 80° from z and φ = 0° from x": 3.013, "along b": 3.068, "along c": 3.181}}, "ground_state": {"method": "r²SCAN+rVV10", "program": "dft", "energy_above_hull_meV_per_atom": 35, "magnetic_order": "none"}, "notes_on_the_results": {"notes": ["The electrons' response keeps r²SCAN's own gap, which is about 1.2 eV on its k-mesh, though a mesh can miss the band edges. The cell is clamped, as above its acoustic resonances, so the part that a piezoelectric strain adds is left out.", "The product n³r is largest for about the same light and field as r.", "The ratio of n³r to the clamped permittivity along the field is largest for about the same light and field as n³r. That permittivity is 15.3."]}, "run_times": {"this_property": ["r²SCAN DFPT Raman tensors and χ⁽²⁾ with their ground state (8 atoms, 108 k-points, 600-point k-mesh for the density and further k-points of its own for the field's response): 20 min on 16 vCPUs (Intel Xeon).", "r²SCAN+rVV10 finite-difference Γ-point phonons with their ground state (8 atoms, 108 k-points): 3.4 min on 16 vCPUs (Intel Xeon).", "r²SCAN DFPT permittivity and Born charges with their ground state (8 atoms, 108 k-points, 288-point k-mesh for the density and further k-points of its own for the field's response): 2.4 min on 16 vCPUs (Intel Xeon).", "Together these used 6.9 vCPU-hours."]}}